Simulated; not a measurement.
{"series": "added I (1/3 for each (1×1) cell), on bare close-packed faces of the class: metal", "what_changes": "the material, and with it the slab's cell and thickness", "about": "These values are gathered from the members' own records, and the series may have further members that aren't given here. A pair of members is compared in the methods that have both. The methods disagree on it if two put it in opposite orders, each by more than any stated margin, and it's otherwise too close to tell if one is within that margin. Signs are counted likewise. A percentage is null where the mean size is within the margin. Agreement between methods doesn't show that they're right.", "quantities": [{"quantity": "the mean energy of 1/2 I₂(g) → I(surface), in eV", "methods_and_checks": ["r²SCAN+rVV10, on the lowest structures that a search on learned potentials and DFT's relaxations found. A mean or a change counts from the starting surface. RPBE and rev-vdW-DF2 are single points on the r²SCAN+rVV10 structures and lattice, and of those only rev-vdW-DF2 has dispersion. The cell keeps the untreated lattice, so a modified layer can be strained. Energies have no zero-point, thermal or spin–orbit terms, and none is a barrier. Against measurements, r²SCAN+rVV10 overbound atoms on metals by a mean 12% of their bonds (28% for halogens), where RPBE erred by 5%, and its shifts of levels were off by 38%. Both missed our marks."], "members": [{"member": "bare Ag(111), at 4.6 per nm²", "note": "The added atoms lie on the surface, and break none of its back bonds.", "r²SCAN+rVV10": -1.88, "RPBE": -0.99, "rev-vdW-DF2": -1.56}, {"member": "bare Al(111), at 4.8 per nm²", "note": "The added atoms lie on the surface, and break none of its back bonds.", "r²SCAN+rVV10": -1.46, "RPBE": -0.97, "rev-vdW-DF2": -1.39}, {"member": "bare Cu(111), at 6.1 per nm²", "note": "The added atoms lie on the surface, and break none of its back bonds.", "r²SCAN+rVV10": -2.07, "RPBE": -1.11, "rev-vdW-DF2": -1.73}, {"member": "bare Ir(111), at 5.2 per nm²", "note": "The added atoms lie on the surface, and break none of its back bonds.", "r²SCAN+rVV10": -2.13, "RPBE": -1.15, "rev-vdW-DF2": -1.84}, {"member": "bare Pd(111), at 5.1 per nm²", "note": "The added atoms lie on the surface, and break none of its back bonds. Its own record lists a doubt.", "r²SCAN+rVV10": -2.2, "RPBE": -1.23, "rev-vdW-DF2": -1.93}, {"member": "bare Pt(111), at 5.0 per nm²", "note": "The added atoms lie on the surface, and break none of its back bonds. Its own record lists a doubt.", "r²SCAN+rVV10": -1.88, "RPBE": -0.94, "rev-vdW-DF2": -1.64}, {"member": "bare Rh(111), at 5.4 per nm²", "note": "The added atoms lie on the surface, and break none of its back bonds. Its own record lists a doubt.", "r²SCAN+rVV10": -2.45, "RPBE": -1.46, "rev-vdW-DF2": -2.16}, {"member": "bare Ru(0001), at 5.3 per nm²", "note": "The added atoms lie on the surface, and break none of its back bonds.", "r²SCAN+rVV10": -2.8, "RPBE": -1.83, "rev-vdW-DF2": -2.51}], "agreement": {"margin": 0.03, "all methods": {"on_each_member's_sign": {"agree": 8, "disagree": 0}, "on_each_pair's_order": {"agree": 25, "disagree": 1, "too_close_to_tell": 2}}, "RPBE against r²SCAN+rVV10": {"on_each_member's_sign": {"agree": 8, "disagree": 0}, "on_each_pair's_order": {"agree": 25, "disagree": 0, "too_close_to_tell": 3}, "mean_difference": 0.899, "mean_absolute_difference_as_percent_of_the_mean_size": 42.6, "mean_absolute_difference_in_changes_between_members_as_percent_of_their_mean_size": 30.6}, "rev-vdW-DF2 against r²SCAN+rVV10": {"on_each_member's_sign": {"agree": 8, "disagree": 0}, "on_each_pair's_order": {"agree": 27, "disagree": 0, "too_close_to_tell": 1}, "mean_difference": 0.264, "mean_absolute_difference_as_percent_of_the_mean_size": 12.5, "mean_absolute_difference_in_changes_between_members_as_percent_of_their_mean_size": 17.7}}}, {"quantity": "the change of the work function, in eV", "methods_and_checks": ["r²SCAN+rVV10, on the lowest structures that a search on learned potentials and DFT's relaxations found. A mean or a change counts from the starting surface. RPBE and rev-vdW-DF2 are single points on the r²SCAN+rVV10 structures and lattice, and of those only rev-vdW-DF2 has dispersion. The cell keeps the untreated lattice, so a modified layer can be strained. Energies have no zero-point, thermal or spin–orbit terms, and none is a barrier. Against measurements, r²SCAN+rVV10 overbound atoms on metals by a mean 12% of their bonds (28% for halogens), where RPBE erred by 5%, and its shifts of levels were off by 38%. Both missed our marks."], "members": [{"member": "bare Ag(111), at 4.6 per nm²", "r²SCAN+rVV10": 0.53, "RPBE": 0.54, "rev-vdW-DF2": 0.36}, {"member": "bare Al(111), at 4.8 per nm²", "r²SCAN+rVV10": 0.8, "RPBE": 0.77, "rev-vdW-DF2": 0.82}, {"member": "bare Cu(111), at 6.1 per nm²", "r²SCAN+rVV10": -0.23, "RPBE": -0.2, "rev-vdW-DF2": -0.28}, {"member": "bare Ir(111), at 5.2 per nm²", "r²SCAN+rVV10": -1.61, "RPBE": -1.55, "rev-vdW-DF2": -1.65}, {"member": "bare Pd(111), at 5.1 per nm²", "note": "Its own record lists a doubt.", "r²SCAN+rVV10": -0.39, "RPBE": -0.45, "rev-vdW-DF2": -0.65}, {"member": "bare Pt(111), at 5.0 per nm²", "note": "Its own record lists a doubt.", "r²SCAN+rVV10": -1.34, "RPBE": -1.3, "rev-vdW-DF2": -1.44}, {"member": "bare Rh(111), at 5.4 per nm²", "note": "Its own record lists a doubt.", "r²SCAN+rVV10": -0.9, "RPBE": -0.91, "rev-vdW-DF2": -1.07}, {"member": "bare Ru(0001), at 5.3 per nm²", "r²SCAN+rVV10": -0.91, "RPBE": -0.87, "rev-vdW-DF2": -1.02}], "agreement": {"margin": 0.03, "all methods": {"on_each_member's_sign": {"agree": 8, "disagree": 0}, "on_each_pair's_order": {"agree": 27, "disagree": 0, "too_close_to_tell": 1}}, "RPBE against r²SCAN+rVV10": {"on_each_member's_sign": {"agree": 8, "disagree": 0}, "on_each_pair's_order": {"agree": 27, "disagree": 0, "too_close_to_tell": 1}, "mean_difference": 0.01, "mean_absolute_difference_as_percent_of_the_mean_size": 4.2, "mean_absolute_difference_in_changes_between_members_as_percent_of_their_mean_size": 4.7}, "rev-vdW-DF2 against r²SCAN+rVV10": {"on_each_member's_sign": {"agree": 8, "disagree": 0}, "on_each_pair's_order": {"agree": 27, "disagree": 0, "too_close_to_tell": 1}, "mean_difference": -0.11, "mean_absolute_difference_as_percent_of_the_mean_size": 13.7, "mean_absolute_difference_in_changes_between_members_as_percent_of_their_mean_size": 10.4}}}]}